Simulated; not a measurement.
{"material": "amorphous Sc₀.₆B₀.₄O₁.₅ on GaN", "family": "amorphous insulators on GaN and silicon carbide", "design": {"channel": "GaN", "host": "Sc", "guest": "B", "share": 0.4, "nitrogen": 0}, "what": "one periodic stack of amorphous Sc₀.₆B₀.₄O₁.₅ and GaN(0001), with two interfaces", "formula": "Ga120Sc30B20H18N120O84", "method": "Quenched from the melt with the learned potential PET-MAD, and partly relaxed in r²SCAN with the channel's inner planes held. The barriers use this stack's line-up, HSE06 edges for the channel, and dielectric-dependent PBE0 edges for the vibrating glass. The channel is two mirrored halves, whose backs are capped with hydrogen and face each other across a gap.", "check_against_measurements": {"summary": "Barriers for holes were compared with 18 photoemission values from three groups, mostly of simple oxides on GaN. A change of insulator within one group's values was 0.63 eV off, against 1.03 eV for predicting no change, but among the metal oxides alone it was hardly better than predicting no change. Barriers for electrons failed the same check (1.6 eV off, no better than no change), and oxynitrides, the interface's own dipole and the other properties are unchecked.", "properties": {"barrier for holes": {"bar": "missed, with an error in a change of 0.63 eV, where 0.5 was allowed and predicting no change gives 1.03", "least_change_taken_as_resolved": "0.65 eV"}}, "failed": {"barrier for electrons": "an error in a change of 1.63 eV, against a bar of 0.50 and 1.60 for predicting no change"}}, "known_limit": "Against 12 measured cases on GaN and SiC, ten of this method's conduction edges were within about 0.8 eV, as often high as low. MgO's was about 3 eV too low, and that of an oxide of Al and Ti 1.5 eV too high. So a change in the barrier for electrons between insulators was no better than predicting none.", "caveats": ["By our own rule, a cell is partly crystallised if its cations' strongest Bragg peak is over half a perfect crystal's. Glassy ones have 0.15 to 0.4 of it, and some lie between.", "The hybrid's gaps of these glasses can miss those of real films by about 2 eV either way. Silica's is 9.9 eV against a measured 8.9 (Afanas'ev and Stesmans, 2000), and MgO's barriers on GaN are 2.3 eV for holes and 0.1 for electrons, against a measured 1.2 and 2.8 (Supardan and colleagues, 2019)."], "quench_ps": 13.8, "partly_crystallised": false, "strongest_bragg_peak_of_the_cations": 0.172, "barriers_ev": {"electrons": 2.27, "holes": 1.578}, "r2scan_gap_at_one_k_point_ev": 2.148, "largest_force_left_ev_angstrom": 0.071, "structure_from_learned_potential": {"lattice_angstrom": [[9.567, 5.524, 0.0], [-9.567, 5.524, 0.0], [0.0, 0.0, 47.098]], "sites_fractional": [["Ga", 0.0006, 0.4928, 0.5945], ["Ga", 0.1666, 0.8273, 0.597], ["Ga", 0.0008, 0.9971, 0.5963], ["Ga", 0.1638, 0.3273, 0.5931], ["Ga", 0.3349, 0.6594, 0.5937], ["Ga", 0.3332, 0.1609, 0.5961], ["Ga", 0.4978, 0.4942, 0.5962], ["Ga", 0.6668, 0.83, 0.596], ["Ga", 0.4998, 0.9976, 0.5967], ["Ga", 0.6687, 0.3291, 0.5978], ["Ga", 0.8373, 0.6615, 0.5956], ["Ga", 0.8304, 0.1602, 0.5977], ["N", 0.1677, 0.662, 0.5821], ["N", 0.333, 0.9948, 0.5824], ["N", 0.1678, 0.1627, 0.5819], ["N", 0.3321, 0.4929, 0.5809], ["N", 0.4994, 0.8306, 0.5822], ["N", 0.5006, 0.3293, 0.5834], ["N", 0.6679, 0.6618, 0.5833], ["N", 0.8337, 0.9962, 0.5823], ["N", 0.6655, 0.1611, 0.5825], ["N", 0.8342, 0.4934, 0.5818], ["N", 0.003, 0.832, 0.5825], ["N", 0.9951, 0.3241, 0.5815], ["Ga", 0.1667, 0.6666, 0.5406], ["Ga", 0.3335, 0.9991, 0.541], ["Ga", 0.1668, 0.1656, 0.5405], ["Ga", 0.3335, 0.4991, 0.5399], ["Ga", 0.5004, 0.834, 0.5407], ["Ga", 0.5004, 0.3326, 0.5414], ["Ga", 0.6671, 0.6662, 0.5412], ["Ga", 0.8336, 0.0002, 0.5411], ["Ga", 0.6668, 0.166, 0.5413], ["Ga", 0.8329, 0.4985, 0.5407], ["Ga", 0.0008, 0.8336, 0.541], ["Ga", 0.9984, 0.3315, 0.5404], ["N", 0.0, 0.5, 0.527], ["N", 0.1667, 0.8333, 0.527], ["N", 0.0, 0.0, 0.527], ["N", 0.1667, 0.3333, 0.527], ["N", 0.3333, 0.6667, 0.527], ["N", 0.3333, 0.1667, 0.527], ["N", 0.5, 0.5, 0.527], ["N", 0.6667, 0.8333, 0.527], ["N", 0.5, 0.0, 0.527], ["N", 0.6667, 0.3333, 0.527], ["N", 0.8333, 0.6667, 0.527], ["N", 0.8333, 0.1667, 0.527], ["Ga", 0.0, 0.5, 0.4854], ["Ga", 0.1667, 0.8333, 0.4854], ["Ga", 0.0, 0.0, 0.4854], ["Ga", 0.1667, 0.3333, 0.4854], ["Ga", 0.3333, 0.6667, 0.4854], ["Ga", 0.3333, 0.1667, 0.4854], ["Ga", 0.5, 0.5, 0.4854], ["Ga", 0.6667, 0.8333, 0.4854], ["Ga", 0.5, 0.0, 0.4854], ["Ga", 0.6667, 0.3333, 0.4854], ["Ga", 0.8333, 0.6667, 0.4854], ["Ga", 0.8333, 0.1667, 0.4854], ["N", 0.1667, 0.6667, 0.4719], ["N", 0.3333, 1.0, 0.4719], ["N", 0.1667, 0.1667, 0.4719], ["N", 0.3333, 0.5, 0.4719], ["N", 0.5, 0.8333, 0.4719], ["N", 0.5, 0.3333, 0.4719], ["N", 0.6667, 0.6667, 0.4719], ["N", 0.8333, 1.0, 0.4719], ["N", 0.6667, 0.1667, 0.4719], ["N", 0.8333, 0.5, 0.4719], ["N", 0.0, 0.8333, 0.4719], ["N", 1.0, 0.3333, 0.4719], ["Ga", 0.1667, 0.6667, 0.4303], ["Ga", 0.3333, 1.0, 0.4303], ["Ga", 0.1667, 0.1667, 0.4303], ["Ga", 0.3333, 0.5, 0.4303], ["Ga", 0.5, 0.8333, 0.4303], ["Ga", 0.5, 0.3333, 0.4303], ["Ga", 0.6667, 0.6667, 0.4303], ["Ga", 0.8333, 1.0, 0.4303], ["Ga", 0.6667, 0.1667, 0.4303], ["Ga", 0.8333, 0.5, 0.4303], ["Ga", 0.0, 0.8333, 0.4303], ["Ga", 1.0, 0.3333, 0.4303], ["N", 0.0, 0.5, 0.4167], ["N", 0.1667, 0.8333, 0.4167], ["N", 0.0, 0.0, 0.4167], ["N", 0.1667, 0.3333, 0.4167], ["N", 0.3333, 0.6667, 0.4167], ["N", 0.3333, 0.1667, 0.4167], ["N", 0.5, 0.5, 0.4167], ["N", 0.6667, 0.8333, 0.4167], ["N", 0.5, 0.0, 0.4167], ["N", 0.6667, 0.3333, 0.4167], ["N", 0.8333, 0.6667, 0.4167], ["N", 0.8333, 0.1667, 0.4167], ["Ga", 0.0, 0.5, 0.3752], ["Ga", 0.1667, 0.8333, 0.3752], ["Ga", 0.0, 0.0, 0.3752], ["Ga", 0.1667, 0.3333, 0.3752], ["Ga", 0.3333, 0.6667, 0.3752], ["Ga", 0.3333, 0.1667, 0.3752], ["Ga", 0.5, 0.5, 0.3752], ["Ga", 0.6667, 0.8333, 0.3752], ["Ga", 0.5, 0.0, 0.3752], ["Ga", 0.6667, 0.3333, 0.3752], ["Ga", 0.8333, 0.6667, 0.3752], ["Ga", 0.8333, 0.1667, 0.3752], ["N", 0.1667, 0.6667, 0.3616], ["N", 0.3333, 1.0, 0.3616], ["N", 0.1667, 0.1667, 0.3616], ["N", 0.3333, 0.5, 0.3616], ["N", 0.5, 0.8333, 0.3616], ["N", 0.5, 0.3333, 0.3616], ["N", 0.6667, 0.6667, 0.3616], ["N", 0.8333, 1.0, 0.3616], ["N", 0.6667, 0.1667, 0.3616], ["N", 0.8333, 0.5, 0.3616], ["N", 0.0, 0.8333, 0.3616], ["N", 1.0, 0.3333, 0.3616], ["H", 0.3333, 1.0, 0.3399], ["H", 0.1667, 0.1667, 0.3399], ["H", 0.3333, 0.5, 0.3399], ["H", 0.5, 0.8333, 0.3399], ["H", 0.6667, 0.6667, 0.3399], ["H", 0.6667, 0.1667, 0.3399], ["H", 0.8333, 0.5, 0.3399], ["H", 0.0, 0.8333, 0.3399], ["H", 1.0, 0.3333, 0.3399], ["Ga", 0.0015, 0.503, 0.9998], ["Ga", 0.169, 0.8357, 0.0014], ["Ga", 0.9998, 0.9984, 0.0001], ["Ga", 0.1684, 0.3334, 0.9993], ["Ga", 0.3354, 0.6667, 0.0018], ["Ga", 0.3366, 0.1687, 0.9989], ["Ga", 0.4967, 0.504, 0.9991], ["Ga", 0.6664, 0.834, 0.0084], ["Ga", 0.5007, 0.0028, 0.9979], ["Ga", 0.6722, 0.3349, 0.9978], ["Ga", 0.8313, 0.6642, 0.9999], ["Ga", 0.8303, 0.1579, 0.0006], ["N", 0.1695, 0.6675, 0.0142], ["N", 0.337, 0.0031, 0.0138], ["N", 0.1673, 0.1651, 0.0128], ["N", 0.3318, 0.4982, 0.0147], ["N", 0.5014, 0.8384, 0.0145], ["N", 0.5046, 0.339, 0.0117], ["N", 0.6655, 0.6659, 0.0142], ["N", 0.8355, 0.9982, 0.0161], ["N", 0.6675, 0.1668, 0.0127], ["N", 0.8334, 0.4997, 0.0142], ["N", 0.9981, 0.832, 0.0136], ["N", 0.9979, 0.3298, 0.0119], ["Ga", 0.1665, 0.6665, 0.0553], ["Ga", 0.3342, 0.0009, 0.0548], ["Ga", 0.1674, 0.1666, 0.0545], ["Ga", 0.3333, 0.4993, 0.0554], ["Ga", 0.4984, 0.8346, 0.0561], ["Ga", 0.5011, 0.3341, 0.054], ["Ga", 0.6666, 0.6644, 0.056], ["Ga", 0.8355, 0.0016, 0.0569], ["Ga", 0.6663, 0.1669, 0.0544], ["Ga", 0.833, 0.4993, 0.055], ["Ga", 0.9996, 0.8331, 0.055], ["Ga", 0.0003, 0.3333, 0.0543], ["N", 0.0, 0.5, 0.0687], ["N", 0.1667, 0.8333, 0.0687], ["N", 0.0, 0.0, 0.0687], ["N", 0.1667, 0.3333, 0.0687], ["N", 0.3333, 0.6667, 0.0687], ["N", 0.3333, 0.1667, 0.0687], ["N", 0.5, 0.5, 0.0687], ["N", 0.6667, 0.8333, 0.0687], ["N", 0.5, 0.0, 0.0687], ["N", 0.6667, 0.3333, 0.0687], ["N", 0.8333, 0.6667, 0.0687], ["N", 0.8333, 0.1667, 0.0687], ["Ga", 0.0, 0.5, 0.1103], ["Ga", 0.1667, 0.8333, 0.1103], ["Ga", 0.0, 0.0, 0.1103], ["Ga", 0.1667, 0.3333, 0.1103], ["Ga", 0.3333, 0.6667, 0.1103], ["Ga", 0.3333, 0.1667, 0.1103], ["Ga", 0.5, 0.5, 0.1103], ["Ga", 0.6667, 0.8333, 0.1103], ["Ga", 0.5, 0.0, 0.1103], ["Ga", 0.6667, 0.3333, 0.1103], ["Ga", 0.8333, 0.6667, 0.1103], ["Ga", 0.8333, 0.1667, 0.1103], ["N", 0.1667, 0.6667, 0.1239], ["N", 0.3333, 1.0, 0.1239], ["N", 0.1667, 0.1667, 0.1239], ["N", 0.3333, 0.5, 0.1239], ["N", 0.5, 0.8333, 0.1239], ["N", 0.5, 0.3333, 0.1239], ["N", 0.6667, 0.6667, 0.1239], ["N", 0.8333, 1.0, 0.1239], ["N", 0.6667, 0.1667, 0.1239], ["N", 0.8333, 0.5, 0.1239], ["N", 0.0, 0.8333, 0.1239], ["N", 1.0, 0.3333, 0.1239], ["Ga", 0.1667, 0.6667, 0.1654], ["Ga", 0.3333, 1.0, 0.1654], ["Ga", 0.1667, 0.1667, 0.1654], ["Ga", 0.3333, 0.5, 0.1654], ["Ga", 0.5, 0.8333, 0.1654], ["Ga", 0.5, 0.3333, 0.1654], ["Ga", 0.6667, 0.6667, 0.1654], ["Ga", 0.8333, 1.0, 0.1654], ["Ga", 0.6667, 0.1667, 0.1654], ["Ga", 0.8333, 0.5, 0.1654], ["Ga", 0.0, 0.8333, 0.1654], ["Ga", 1.0, 0.3333, 0.1654], ["N", 0.0, 0.5, 0.179], ["N", 0.1667, 0.8333, 0.179], ["N", 0.0, 0.0, 0.179], ["N", 0.1667, 0.3333, 0.179], ["N", 0.3333, 0.6667, 0.179], ["N", 0.3333, 0.1667, 0.179], ["N", 0.5, 0.5, 0.179], ["N", 0.6667, 0.8333, 0.179], ["N", 0.5, 0.0, 0.179], ["N", 0.6667, 0.3333, 0.179], ["N", 0.8333, 0.6667, 0.179], ["N", 0.8333, 0.1667, 0.179], ["Ga", 0.0, 0.5, 0.2206], ["Ga", 0.1667, 0.8333, 0.2206], ["Ga", 0.0, 0.0, 0.2206], ["Ga", 0.1667, 0.3333, 0.2206], ["Ga", 0.3333, 0.6667, 0.2206], ["Ga", 0.3333, 0.1667, 0.2206], ["Ga", 0.5, 0.5, 0.2206], ["Ga", 0.6667, 0.8333, 0.2206], ["Ga", 0.5, 0.0, 0.2206], ["Ga", 0.6667, 0.3333, 0.2206], ["Ga", 0.8333, 0.6667, 0.2206], ["Ga", 0.8333, 0.1667, 0.2206], ["N", 0.1667, 0.6667, 0.2342], ["N", 0.3333, 1.0, 0.2342], ["N", 0.1667, 0.1667, 0.2342], ["N", 0.3333, 0.5, 0.2342], ["N", 0.5, 0.8333, 0.2342], ["N", 0.5, 0.3333, 0.2342], ["N", 0.6667, 0.6667, 0.2342], ["N", 0.8333, 1.0, 0.2342], ["N", 0.6667, 0.1667, 0.2342], ["N", 0.8333, 0.5, 0.2342], ["N", 0.0, 0.8333, 0.2342], ["N", 1.0, 0.3333, 0.2342], ["H", 0.3333, 1.0, 0.2558], ["H", 0.1667, 0.1667, 0.2558], ["H", 0.3333, 0.5, 0.2558], ["H", 0.5, 0.8333, 0.2558], ["H", 0.6667, 0.6667, 0.2558], ["H", 0.6667, 0.1667, 0.2558], ["H", 0.8333, 0.5, 0.2558], ["H", 0.0, 0.8333, 0.2558], ["H", 1.0, 0.3333, 0.2558], ["O", 0.0942, 0.0771, 0.7226], ["O", 0.1638, 0.837, 0.963], ["O", 0.9549, 0.8037, 0.9067], ["O", 0.1642, 0.725, 0.9127], ["O", 0.7528, 0.3914, 0.7563], ["O", 0.305, 0.1312, 0.635], ["O", 0.3532, 0.1626, 0.9609], ["B", 0.4692, 0.2822, 0.6876], ["Sc", 0.3864, 0.7126, 0.8869], ["O", 0.849, 0.7572, 0.775], ["Sc", 0.8638, 0.3637, 0.9346], ["O", 0.7848, 0.8077, 0.8515], ["B", 0.4269, 0.6079, 0.9495], ["O", 0.7324, 0.4988, 0.8112], ["O", 0.8451, 0.3801, 0.8321], ["O", 0.1921, 0.8163, 0.6357], ["B", 0.4175, 0.8964, 0.7485], ["O", 0.1118, 0.8673, 0.7264], ["O", 0.0813, 0.5643, 0.7106], ["Sc", 0.6708, 0.4901, 0.9353], ["Sc", 0.0098, 0.1099, 0.8311], ["B", 0.2268, 0.6994, 0.8295], ["Sc", 0.294, 0.2977, 0.7308], ["Sc", 0.1209, 0.6491, 0.6633], ["O", 0.3671, 0.6438, 0.6329], ["Sc", 0.0126, 0.2194, 0.7656], ["O", 0.3456, 0.9171, 0.7695], ["Sc", 0.6777, 0.1805, 0.6599], ["O", 0.4611, 0.8933, 0.9071], ["O", 0.3134, 0.771, 0.6812], ["O", 0.4775, 0.4986, 0.6353], ["O", 0.6504, 0.9785, 0.6812], ["O", 0.4633, 0.6246, 0.6754], ["O", 0.9545, 0.6619, 0.6787], ["B", 0.1228, 0.9746, 0.7108], ["Sc", 0.8375, 0.7295, 0.8167], ["B", 0.3726, 0.1862, 0.9328], ["Sc", 0.1675, 0.1642, 0.6585], ["B", 0.762, 0.6834, 0.7545], ["O", 0.6778, 0.3171, 0.6356], ["O", 0.2957, 0.0663, 0.9153], ["O", 0.8593, 0.5204, 0.9143], ["Sc", 0.4941, 0.8313, 0.6579], ["O", 0.784, 0.1858, 0.9081], ["O", 0.1656, 0.9961, 0.683], ["B", 0.5379, 0.6288, 0.7416], ["Sc", 0.6409, 0.0174, 0.9275], ["O", 0.2143, 0.3466, 0.9618], ["B", 0.8966, 0.4444, 0.7621], ["O", 0.5053, 0.5502, 0.9604], ["O", 0.0173, 0.3095, 0.9339], ["O", 0.7842, 0.6531, 0.7277], ["O", 0.3422, 0.2785, 0.6882], ["Sc", 0.3746, 0.5278, 0.8255], ["Sc", 0.3176, 0.9873, 0.659], ["B", 0.9686, 0.0748, 0.7086], ["O", 0.1464, 0.869, 0.8621], ["O", 0.4731, 0.2797, 0.747], ["O", 0.3776, 0.6788, 0.9644], ["O", 0.0391, 0.9024, 0.8215], ["Sc", 0.3188, 0.9016, 0.9335], ["O", 0.35, 0.748, 0.7419], ["O", 0.3657, 0.5195, 0.8658], ["O", 0.4817, 0.1613, 0.6862], ["Sc", 0.2861, 0.5988, 0.709], ["O", 0.4218, 0.5215, 0.7305], ["Sc", 0.6294, 0.6005, 0.6931], ["O", 0.4932, 0.998, 0.6375], ["O", 0.1603, 0.3734, 0.7288], ["O", 0.2, 0.2893, 0.8214], ["Sc", 0.9923, 0.3363, 0.7056], ["O", 0.4975, 0.9942, 0.959], ["B", 0.4341, 0.5809, 0.6469], ["O", 0.9067, 0.6167, 0.8443], ["O", 0.9906, 0.4324, 0.8745], ["Sc", 0.1118, 0.9782, 0.892], ["Sc", 0.4105, 0.445, 0.9], ["B", 0.6422, 0.762, 0.8485], ["O", 0.201, 0.3105, 0.9111], ["O", 0.8119, 0.6472, 0.9612], ["O", 0.1558, 0.3293, 0.6335], ["O", 0.8595, 0.9407, 0.6998], ["O", 0.5416, 0.0007, 0.7368], ["O", 0.5899, 0.401, 0.6955], ["Sc", 0.6157, 0.2377, 0.7248], ["Sc", 0.0353, 0.6407, 0.8802], ["O", 0.4026, 0.6005, 0.9205], ["Sc", 0.8284, 0.9847, 0.6574], ["O", 0.9557, 0.9904, 0.9619], ["O", 0.7764, 0.2644, 0.7001], ["O", 0.9032, 0.1275, 0.7299], ["O", 0.0563, 0.4861, 0.6324], ["B", 0.2767, 0.2991, 0.7974], ["O", 0.1517, 0.4605, 0.6733], ["O", 0.1701, 0.7789, 0.8177], ["O", 0.6328, 0.5857, 0.9033], ["O", 0.5874, 0.7907, 0.8719], ["O", 0.4665, 0.3139, 0.9211], ["O", 0.935, 0.2341, 0.8488], ["O", 0.013, 0.1711, 0.6842], ["O", 0.8192, 0.1491, 0.6371], ["O", 0.6973, 0.3389, 0.9588], ["B", 0.119, 0.8558, 0.8338], ["O", 0.2317, 0.6831, 0.8576], ["O", 0.5765, 0.6848, 0.8252], ["O", 0.0155, 0.0748, 0.8772], ["O", 0.7677, 0.6984, 0.6651], ["O", 0.9967, 0.5223, 0.9618], ["O", 0.4189, 0.3935, 0.8004], ["O", 0.6127, 0.6027, 0.7629], ["B", 0.1475, 0.3252, 0.9367], ["Sc", 0.9787, 0.6696, 0.7219], ["Sc", 0.5891, 0.4093, 0.7766], ["B", 0.8266, 0.4939, 0.8295], ["B", 0.1207, 0.4203, 0.6455], ["Sc", 0.6996, 0.9619, 0.72], ["O", 0.215, 0.2441, 0.7723], ["O", 0.7898, 0.075, 0.9638], ["B", 0.8452, 0.9962, 0.9516], ["Sc", 0.9972, 0.6873, 0.941], ["O", 0.9227, 0.0879, 0.796], ["O", 0.0003, 0.0158, 0.6354], ["Sc", 0.7667, 0.784, 0.8966], ["O", 0.7662, 0.9201, 0.9282], ["O", 0.6594, 0.8441, 0.6346], ["O", 0.6048, 0.7539, 0.7284], ["O", 0.2675, 0.6369, 0.8092], ["B", 0.8708, 0.6717, 0.6578], ["B", 0.9242, 0.3521, 0.851], ["O", 0.9885, 0.5903, 0.7636], ["Sc", 0.9828, 0.2329, 0.8919], ["O", 0.947, 0.3566, 0.7642], ["O", 0.8988, 0.6503, 0.6311], ["Sc", 0.2055, 0.7204, 0.7738]]}, "structure_after_r2scan": {"lattice_angstrom": [[9.567, 5.524, 0.0], [-9.567, 5.524, 0.0], [0.0, 0.0, 47.098]], "sites_fractional": [["Ga", 0.0011, 0.4966, 0.5943], ["Ga", 0.1668, 0.831, 0.5968], ["Ga", 0.0005, 0.0011, 0.5964], ["Ga", 0.1641, 0.3313, 0.5932], ["Ga", 0.3352, 0.6632, 0.5936], ["Ga", 0.3324, 0.1648, 0.596], ["Ga", 0.498, 0.4981, 0.5962], ["Ga", 0.667, 0.8341, 0.5958], ["Ga", 0.4995, 0.0017, 0.5964], ["Ga", 0.6684, 0.333, 0.5972], ["Ga", 0.8379, 0.6649, 0.5953], ["Ga", 0.8301, 0.1641, 0.5973], ["N", 0.1682, 0.6657, 0.582], ["N", 0.3329, 0.9988, 0.5824], ["N", 0.1673, 0.1663, 0.5819], ["N", 0.3325, 0.4965, 0.5808], ["N", 0.4995, 0.8344, 0.5821], ["N", 0.5, 0.3329, 0.5832], ["N", 0.6683, 0.6654, 0.5834], ["N", 0.8338, 0.9999, 0.5823], ["N", 0.6655, 0.1646, 0.5824], ["N", 0.835, 0.4971, 0.5817], ["N", 0.0033, 0.836, 0.5825], ["N", 0.9958, 0.3279, 0.5815], ["Ga", 0.1668, 0.6671, 0.5406], ["Ga", 0.3335, 0.9997, 0.541], ["Ga", 0.1667, 0.1661, 0.5406], ["Ga", 0.3335, 0.4995, 0.5399], ["Ga", 0.5004, 0.8346, 0.5407], ["Ga", 0.5002, 0.3332, 0.5414], ["Ga", 0.6671, 0.6667, 0.5412], ["Ga", 0.8337, 0.0007, 0.5411], ["Ga", 0.6667, 0.1664, 0.5412], ["Ga", 0.8331, 0.499, 0.5406], ["Ga", 0.0009, 0.8343, 0.5411], ["Ga", 0.9984, 0.3319, 0.5404], ["N", 0.0, 0.5, 0.527], ["N", 0.1667, 0.8333, 0.527], ["N", 0.0, 0.0, 0.527], ["N", 0.1667, 0.3333, 0.527], ["N", 0.3333, 0.6667, 0.527], ["N", 0.3333, 0.1667, 0.527], ["N", 0.5, 0.5, 0.527], ["N", 0.6667, 0.8333, 0.527], ["N", 0.5, 0.0, 0.527], ["N", 0.6667, 0.3333, 0.527], ["N", 0.8333, 0.6667, 0.527], ["N", 0.8333, 0.1667, 0.527], ["Ga", 0.0, 0.5, 0.4854], ["Ga", 0.1667, 0.8333, 0.4854], ["Ga", 0.0, 0.0, 0.4854], ["Ga", 0.1667, 0.3333, 0.4854], ["Ga", 0.3333, 0.6667, 0.4854], ["Ga", 0.3333, 0.1667, 0.4854], ["Ga", 0.5, 0.5, 0.4854], ["Ga", 0.6667, 0.8333, 0.4854], ["Ga", 0.5, 0.0, 0.4854], ["Ga", 0.6667, 0.3333, 0.4854], ["Ga", 0.8333, 0.6667, 0.4854], ["Ga", 0.8333, 0.1667, 0.4854], ["N", 0.1667, 0.6667, 0.4719], ["N", 0.3333, 1.0, 0.4719], ["N", 0.1667, 0.1667, 0.4719], ["N", 0.3333, 0.5, 0.4719], ["N", 0.5, 0.8333, 0.4719], ["N", 0.5, 0.3333, 0.4719], ["N", 0.6667, 0.6667, 0.4719], ["N", 0.8333, 1.0, 0.4719], ["N", 0.6667, 0.1667, 0.4719], ["N", 0.8333, 0.5, 0.4719], ["N", 0.0, 0.8333, 0.4719], ["N", 1.0, 0.3333, 0.4719], ["Ga", 0.1667, 0.6667, 0.4303], ["Ga", 0.3333, 1.0, 0.4303], ["Ga", 0.1667, 0.1667, 0.4303], ["Ga", 0.3333, 0.5, 0.4303], ["Ga", 0.5, 0.8333, 0.4303], ["Ga", 0.5, 0.3333, 0.4303], ["Ga", 0.6667, 0.6667, 0.4303], ["Ga", 0.8333, 1.0, 0.4303], ["Ga", 0.6667, 0.1667, 0.4303], ["Ga", 0.8333, 0.5, 0.4303], ["Ga", 0.0, 0.8333, 0.4303], ["Ga", 1.0, 0.3333, 0.4303], ["N", 0.0, 0.5, 0.4167], ["N", 0.1667, 0.8333, 0.4167], ["N", 0.0, 0.0, 0.4167], ["N", 0.1667, 0.3333, 0.4167], ["N", 0.3333, 0.6667, 0.4167], ["N", 0.3333, 0.1667, 0.4167], ["N", 0.5, 0.5, 0.4167], ["N", 0.6667, 0.8333, 0.4167], ["N", 0.5, 0.0, 0.4167], ["N", 0.6667, 0.3333, 0.4167], ["N", 0.8333, 0.6667, 0.4167], ["N", 0.8333, 0.1667, 0.4167], ["Ga", 0.0, 0.5, 0.3752], ["Ga", 0.1667, 0.8333, 0.3752], ["Ga", 0.0, 0.0, 0.3752], ["Ga", 0.1667, 0.3333, 0.3752], ["Ga", 0.3333, 0.6667, 0.3752], ["Ga", 0.3333, 0.1667, 0.3752], ["Ga", 0.5, 0.5, 0.3752], ["Ga", 0.6667, 0.8333, 0.3752], ["Ga", 0.5, 0.0, 0.3752], ["Ga", 0.6667, 0.3333, 0.3752], ["Ga", 0.8333, 0.6667, 0.3752], ["Ga", 0.8333, 0.1667, 0.3752], ["N", 0.1667, 0.6667, 0.3616], ["N", 0.3333, 1.0, 0.3616], ["N", 0.1667, 0.1667, 0.3616], ["N", 0.3333, 0.5, 0.3616], ["N", 0.5, 0.8333, 0.3616], ["N", 0.5, 0.3333, 0.3616], ["N", 0.6667, 0.6667, 0.3616], ["N", 0.8333, 1.0, 0.3616], ["N", 0.6667, 0.1667, 0.3616], ["N", 0.8333, 0.5, 0.3616], ["N", 0.0, 0.8333, 0.3616], ["N", 1.0, 0.3333, 0.3616], ["H", 0.3333, 1.0, 0.3399], ["H", 0.1667, 0.1667, 0.3399], ["H", 0.3333, 0.5, 0.3399], ["H", 0.5, 0.8333, 0.3399], ["H", 0.6667, 0.6667, 0.3399], ["H", 0.6667, 0.1667, 0.3399], ["H", 0.8333, 0.5, 0.3399], ["H", 0.0, 0.8333, 0.3399], ["H", 1.0, 0.3333, 0.3399], ["Ga", 0.0004, 0.5051, 0.9993], ["Ga", 0.1679, 0.8372, 0.0012], ["Ga", 0.9985, 0.9994, 0.9994], ["Ga", 0.1673, 0.3342, 0.9986], ["Ga", 0.3346, 0.6679, 0.0018], ["Ga", 0.3358, 0.1698, 0.9986], ["Ga", 0.4955, 0.5054, 0.999], ["Ga", 0.6656, 0.8352, 0.008], ["Ga", 0.4995, 0.0038, 0.9979], ["Ga", 0.6712, 0.3365, 0.9974], ["Ga", 0.8296, 0.6651, 1.0], ["Ga", 0.8291, 0.1591, 0.0003], ["N", 0.1686, 0.6689, 0.0139], ["N", 0.336, 0.0044, 0.0137], ["N", 0.1664, 0.1661, 0.0124], ["N", 0.3303, 0.4986, 0.0145], ["N", 0.5006, 0.8394, 0.0145], ["N", 0.5036, 0.3402, 0.0115], ["N", 0.664, 0.6669, 0.0142], ["N", 0.8352, 0.9996, 0.0157], ["N", 0.6669, 0.1683, 0.0125], ["N", 0.8325, 0.5009, 0.014], ["N", 0.9969, 0.8334, 0.0134], ["N", 0.9973, 0.3316, 0.0114], ["Ga", 0.1663, 0.6667, 0.0551], ["Ga", 0.3341, 0.001, 0.0548], ["Ga", 0.1672, 0.1667, 0.0543], ["Ga", 0.3329, 0.4992, 0.0553], ["Ga", 0.4983, 0.8348, 0.056], ["Ga", 0.501, 0.3343, 0.0538], ["Ga", 0.6665, 0.6646, 0.0559], ["Ga", 0.8356, 0.0017, 0.0566], ["Ga", 0.6662, 0.1672, 0.0543], ["Ga", 0.8329, 0.4994, 0.0548], ["Ga", 0.9993, 0.8334, 0.0548], ["Ga", 0.0002, 0.3336, 0.0541], ["N", 0.0, 0.5, 0.0687], ["N", 0.1667, 0.8333, 0.0687], ["N", 0.0, 0.0, 0.0687], ["N", 0.1667, 0.3333, 0.0687], ["N", 0.3333, 0.6667, 0.0687], ["N", 0.3333, 0.1667, 0.0687], ["N", 0.5, 0.5, 0.0687], ["N", 0.6667, 0.8333, 0.0687], ["N", 0.5, 0.0, 0.0687], ["N", 0.6667, 0.3333, 0.0687], ["N", 0.8333, 0.6667, 0.0687], ["N", 0.8333, 0.1667, 0.0687], ["Ga", 0.0, 0.5, 0.1103], ["Ga", 0.1667, 0.8333, 0.1103], ["Ga", 0.0, 0.0, 0.1103], ["Ga", 0.1667, 0.3333, 0.1103], ["Ga", 0.3333, 0.6667, 0.1103], ["Ga", 0.3333, 0.1667, 0.1103], ["Ga", 0.5, 0.5, 0.1103], ["Ga", 0.6667, 0.8333, 0.1103], ["Ga", 0.5, 0.0, 0.1103], ["Ga", 0.6667, 0.3333, 0.1103], ["Ga", 0.8333, 0.6667, 0.1103], ["Ga", 0.8333, 0.1667, 0.1103], ["N", 0.1667, 0.6667, 0.1239], ["N", 0.3333, 1.0, 0.1239], ["N", 0.1667, 0.1667, 0.1239], ["N", 0.3333, 0.5, 0.1239], ["N", 0.5, 0.8333, 0.1239], ["N", 0.5, 0.3333, 0.1239], ["N", 0.6667, 0.6667, 0.1239], ["N", 0.8333, 1.0, 0.1239], ["N", 0.6667, 0.1667, 0.1239], ["N", 0.8333, 0.5, 0.1239], ["N", 0.0, 0.8333, 0.1239], ["N", 1.0, 0.3333, 0.1239], ["Ga", 0.1667, 0.6667, 0.1654], ["Ga", 0.3333, 1.0, 0.1654], ["Ga", 0.1667, 0.1667, 0.1654], ["Ga", 0.3333, 0.5, 0.1654], ["Ga", 0.5, 0.8333, 0.1654], ["Ga", 0.5, 0.3333, 0.1654], ["Ga", 0.6667, 0.6667, 0.1654], ["Ga", 0.8333, 1.0, 0.1654], ["Ga", 0.6667, 0.1667, 0.1654], ["Ga", 0.8333, 0.5, 0.1654], ["Ga", 0.0, 0.8333, 0.1654], ["Ga", 1.0, 0.3333, 0.1654], ["N", 0.0, 0.5, 0.179], ["N", 0.1667, 0.8333, 0.179], ["N", 0.0, 0.0, 0.179], ["N", 0.1667, 0.3333, 0.179], ["N", 0.3333, 0.6667, 0.179], ["N", 0.3333, 0.1667, 0.179], ["N", 0.5, 0.5, 0.179], ["N", 0.6667, 0.8333, 0.179], ["N", 0.5, 0.0, 0.179], ["N", 0.6667, 0.3333, 0.179], ["N", 0.8333, 0.6667, 0.179], ["N", 0.8333, 0.1667, 0.179], ["Ga", 0.0, 0.5, 0.2206], ["Ga", 0.1667, 0.8333, 0.2206], ["Ga", 0.0, 0.0, 0.2206], ["Ga", 0.1667, 0.3333, 0.2206], ["Ga", 0.3333, 0.6667, 0.2206], ["Ga", 0.3333, 0.1667, 0.2206], ["Ga", 0.5, 0.5, 0.2206], ["Ga", 0.6667, 0.8333, 0.2206], ["Ga", 0.5, 0.0, 0.2206], ["Ga", 0.6667, 0.3333, 0.2206], ["Ga", 0.8333, 0.6667, 0.2206], ["Ga", 0.8333, 0.1667, 0.2206], ["N", 0.1667, 0.6667, 0.2342], ["N", 0.3333, 1.0, 0.2342], ["N", 0.1667, 0.1667, 0.2342], ["N", 0.3333, 0.5, 0.2342], ["N", 0.5, 0.8333, 0.2342], ["N", 0.5, 0.3333, 0.2342], ["N", 0.6667, 0.6667, 0.2342], ["N", 0.8333, 1.0, 0.2342], ["N", 0.6667, 0.1667, 0.2342], ["N", 0.8333, 0.5, 0.2342], ["N", 0.0, 0.8333, 0.2342], ["N", 1.0, 0.3333, 0.2342], ["H", 0.3333, 1.0, 0.2558], ["H", 0.1667, 0.1667, 0.2558], ["H", 0.3333, 0.5, 0.2558], ["H", 0.5, 0.8333, 0.2558], ["H", 0.6667, 0.6667, 0.2558], ["H", 0.6667, 0.1667, 0.2558], ["H", 0.8333, 0.5, 0.2558], ["H", 0.0, 0.8333, 0.2558], ["H", 1.0, 0.3333, 0.2558], ["O", 0.0902, 0.0867, 0.7222], ["O", 0.1595, 0.8417, 0.9629], ["O", 0.9479, 0.8045, 0.905], ["O", 0.1608, 0.7339, 0.9125], ["O", 0.753, 0.4139, 0.7555], ["O", 0.3024, 0.1392, 0.6349], ["O", 0.3511, 0.1607, 0.9606], ["B", 0.4683, 0.2966, 0.6874], ["Sc", 0.3779, 0.7171, 0.8874], ["O", 0.846, 0.7676, 0.7744], ["Sc", 0.8614, 0.3715, 0.934], ["O", 0.7645, 0.7953, 0.8497], ["B", 0.4227, 0.6084, 0.9494], ["O", 0.7311, 0.5139, 0.8114], ["O", 0.8365, 0.3893, 0.8328], ["O", 0.1936, 0.825, 0.6355], ["B", 0.4195, 0.9217, 0.7486], ["O", 0.1105, 0.8778, 0.7269], ["O", 0.0803, 0.5758, 0.7097], ["Sc", 0.664, 0.4941, 0.9354], ["Sc", 0.0059, 0.1228, 0.8304], ["B", 0.2228, 0.718, 0.8291], ["Sc", 0.2912, 0.3109, 0.7311], ["Sc", 0.1186, 0.6567, 0.6629], ["O", 0.3676, 0.6521, 0.6328], ["Sc", 0.0086, 0.2337, 0.7653], ["O", 0.3522, 0.9479, 0.7697], ["Sc", 0.6771, 0.1912, 0.6597], ["O", 0.4561, 0.898, 0.9075], ["O", 0.313, 0.7791, 0.6809], ["O", 0.4773, 0.5066, 0.6352], ["O", 0.6496, 0.9905, 0.6808], ["O", 0.4672, 0.6365, 0.675], ["O", 0.9557, 0.6757, 0.6785], ["B", 0.1214, 0.9854, 0.711], ["Sc", 0.8454, 0.7444, 0.816], ["B", 0.3683, 0.1904, 0.9327], ["Sc", 0.1666, 0.1736, 0.6589], ["B", 0.76, 0.6962, 0.7536], ["O", 0.6755, 0.3251, 0.635], ["O", 0.2908, 0.0734, 0.9148], ["O", 0.8551, 0.5281, 0.9141], ["Sc", 0.4952, 0.8411, 0.6575], ["O", 0.7778, 0.1897, 0.9081], ["O", 0.1654, 0.005, 0.6833], ["B", 0.5313, 0.6408, 0.7412], ["Sc", 0.6367, 0.0195, 0.9277], ["O", 0.209, 0.3454, 0.9609], ["B", 0.8948, 0.4608, 0.7623], ["O", 0.5026, 0.5512, 0.96], ["O", 0.0162, 0.3192, 0.9328], ["O", 0.7861, 0.6715, 0.7266], ["O", 0.3405, 0.2904, 0.6883], ["Sc", 0.3563, 0.5395, 0.8255], ["Sc", 0.3175, 0.9979, 0.6589], ["B", 0.9649, 0.0848, 0.7086], ["O", 0.1476, 0.8908, 0.8628], ["O", 0.473, 0.2983, 0.7467], ["O", 0.3749, 0.6799, 0.9643], ["O", 0.0392, 0.9229, 0.8221], ["Sc", 0.3155, 0.9111, 0.9336], ["O", 0.3462, 0.7734, 0.742], ["O", 0.3574, 0.527, 0.8661], ["O", 0.4827, 0.1771, 0.6855], ["Sc", 0.2853, 0.6197, 0.7096], ["O", 0.4084, 0.5356, 0.7322], ["Sc", 0.6354, 0.6194, 0.6926], ["O", 0.492, 0.0065, 0.6371], ["O", 0.1496, 0.376, 0.7294], ["O", 0.1929, 0.3058, 0.8205], ["Sc", 0.9912, 0.346, 0.7049], ["O", 0.4944, 0.9957, 0.9591], ["B", 0.4353, 0.5899, 0.6469], ["O", 0.9136, 0.6316, 0.8429], ["O", 0.9842, 0.4429, 0.875], ["Sc", 0.1027, 0.9895, 0.893], ["Sc", 0.4046, 0.4483, 0.8993], ["B", 0.6251, 0.7653, 0.8482], ["O", 0.1937, 0.3064, 0.9102], ["O", 0.8072, 0.6511, 0.9613], ["O", 0.1572, 0.3376, 0.6335], ["O", 0.8553, 0.9505, 0.6998], ["O", 0.5431, 0.0215, 0.736], ["O", 0.5887, 0.4166, 0.6951], ["Sc", 0.6182, 0.2584, 0.7244], ["Sc", 0.0274, 0.6511, 0.8807], ["O", 0.3954, 0.6005, 0.9206], ["Sc", 0.8285, 0.9958, 0.6574], ["O", 0.9537, 0.9918, 0.961], ["O", 0.7766, 0.2803, 0.6995], ["O", 0.8989, 0.1389, 0.7295], ["O", 0.057, 0.4932, 0.6323], ["B", 0.2719, 0.3152, 0.7969], ["O", 0.1537, 0.4701, 0.6732], ["O", 0.1737, 0.8057, 0.8181], ["O", 0.6263, 0.587, 0.9028], ["O", 0.5829, 0.7973, 0.8733], ["O", 0.4613, 0.3186, 0.9212], ["O", 0.9307, 0.2462, 0.8486], ["O", 0.0089, 0.1798, 0.6838], ["O", 0.8177, 0.1581, 0.6366], ["O", 0.694, 0.3431, 0.9583], ["B", 0.1214, 0.8792, 0.8347], ["O", 0.2286, 0.6964, 0.857], ["O", 0.5476, 0.7032, 0.825], ["O", 0.9981, 0.0744, 0.8765], ["O", 0.7709, 0.7133, 0.6637], ["O", 0.993, 0.5286, 0.9614], ["O", 0.4132, 0.4119, 0.7998], ["O", 0.6113, 0.6149, 0.7611], ["B", 0.1428, 0.3263, 0.9357], ["Sc", 0.9773, 0.6806, 0.7217], ["Sc", 0.5835, 0.4231, 0.7772], ["B", 0.8248, 0.5064, 0.8295], ["B", 0.1229, 0.4291, 0.6456], ["Sc", 0.6968, 0.9747, 0.72], ["O", 0.2108, 0.2545, 0.7721], ["O", 0.789, 0.0779, 0.9634], ["B", 0.8421, 0.9975, 0.9511], ["Sc", 0.9921, 0.6943, 0.9411], ["O", 0.9201, 0.0975, 0.7954], ["O", 0.9997, 0.0253, 0.6352], ["Sc", 0.7572, 0.7853, 0.8953], ["O", 0.7629, 0.9228, 0.9277], ["O", 0.6597, 0.8554, 0.6342], ["O", 0.5971, 0.7635, 0.7268], ["O", 0.2568, 0.6542, 0.8079], ["B", 0.873, 0.6837, 0.6572], ["B", 0.9177, 0.3629, 0.8515], ["O", 0.9907, 0.6064, 0.7632], ["Sc", 0.972, 0.2353, 0.8916], ["O", 0.9389, 0.3683, 0.765], ["O", 0.8999, 0.6567, 0.6308], ["Sc", 0.2051, 0.7522, 0.7741]]}, "definitions": "The barrier for holes is the channel's valence edge less the insulator's, and that for electrons is the insulator's conduction edge less the channel's. By our own rule, the glass's valence edge passes over one filled level for every 20 anions, which in oxides usually puts it 0.2 to 0.7 eV under the highest, and with nitrogen can put it further. Its conduction edge passes over up to as many empty levels that are spread over fewer than ten atoms.", "run_times": ["r²SCAN and HSE06 on the channel's crystal (4 atoms): 11 s on 16 vCPUs (Intel Xeon).", "melt, quench and vibrations of the glass with PET-MAD, 6 runs (115 atoms): 1,455 to 3,035 s each on 4 vCPUs (AMD EPYC, Intel Xeon).", "r²SCAN relaxation of the glass in the DFT code, 6 runs (115 atoms): 181 to 1,124 s each on 16 vCPUs (AMD EPYC, Intel Xeon).", "levels of the glass in the DFT code, once with HSE06 and twice with dielectric-dependent PBE0, 6 runs (115 atoms): 339 to 747 s each on 16 vCPUs (AMD EPYC, Intel Xeon).", "melt and quench of the insulator on the channel with PET-MAD, 10 runs (302 atoms): 718 to 1,752 s each on 16 vCPUs (AMD EPYC, Intel Xeon).", "r²SCAN relaxation of the stack in the DFT code, 10 runs (392 atoms): 630 to 1,550 s each on 16 vCPUs (Intel Xeon)."]}